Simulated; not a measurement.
{"formula": "TiTa5Ru6", "space_group": "Immm", "property": "plasma frequency and Fermi velocity", "method": {"name": "r²SCAN", "program": "The DFT code and BoltzTraP2 26.3.1", "known_error": "In our tests on 28 metals, its plasma frequencies missed the measured ones by 13% in the median and were mostly too high, most of all in the magnets Fe and FeSn, at 1.7 and 2.6 times the measured."}, "notes": ["BoltzTraP2 interpolated the bands from 3306 irreducible k-points. The sums over the Fermi surface are at 300 K, without spin–orbit coupling. The plasma frequency is Drude's, unscreened. All electrons are taken to have one mean free path λ, which isn't calculated. Correlations that make electrons heavier are left out."], "structure": {"cell": {"a": 4.322, "b": 6.719, "c": 12.794}, "sites": [["Ti", "2a", 0, 0, 0], ["Ta", "2d", 0.5, 0, 0.5], ["Ta", "4i", 0, 0, 0.3514], ["Ta", "4j", 0.5, 0, 0.1764], ["Ru", "4h", 0, 0.28, 0.5], ["Ru", "8l", 0, 0.232, 0.1671]], "relaxed_in": "r²SCAN", "starting_structure": "a calculated one from the Alexandria database"}, "values": {"plasma_frequency_eV": 3.82, "rms_fermi_velocity_1e5_m_per_s": 3.29, "resistivity_times_mean_free_path_1e-16_ohm_m2": 12.4, "lowest_plasma_frequency_eV": 3.39, "highest_plasma_frequency_eV": 4.21, "resistivity_times_mean_free_path_along_best_axis_1e-16_ohm_m2": 9.21, "resistivity_times_mean_free_path_along_worst_axis_1e-16_ohm_m2": 16.3}, "ground_state": {"method": "r²SCAN", "program": "dft", "energy_above_hull_meV_per_atom": 34, "magnetic_order": "none"}, "notes_on_the_results": {"notes": ["The plasma frequency is 4.21 eV along b, 3.82 along a and 3.39 along c, with a root mean square of 3.82. On their own k-mesh, these sums have 0.80 states per eV and atom at the Fermi level.", "The resistivity times λ is 9.21 × 10⁻¹⁶ Ω m² along b, 14.1 along a and 16.3 along c, with a harmonic mean of 12.4."]}, "run_times": {"this_property": ["r²SCAN single point with band energies, 13 runs (12 atoms, 243 k-points): from 10 s (bands at 77 k-points) to 55 s (bands at 826 k-points) on 16 vCPUs, summing to 4.3 min.", "BoltzTraP2, band interpolation and Boltzmann transport, 4 runs (12 atoms, 7 bands): from 3 s (77 irreducible k-points) to 13 s (1,272 irreducible k-points) on 4 vCPUs (AMD EPYC), summing to 27 s.", "BoltzTraP2, band interpolation and Boltzmann transport (12 atoms, 7 bands, 3,306 irreducible k-points): 39 s on 32 vCPUs (AMD EPYC).", "Together these used 91 vCPU-minutes."]}}